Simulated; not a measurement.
{"formula": "Mn2Al4Si5O18", "space_group": "Cccm", "property": "band gap and magnetic moments under pressure", "method": {"name": "r²SCAN+U (U = 1.7 eV on Mn), from cells of slightly less and more volume with the shape and atoms relaxed, at 0 K", "program": "dft", "known_error": "In our tests of r²SCAN on nine mostly stiff crystals without moments, the gap's dE/d ln V was on average 1.0 eV from the measured one and its dE/dP 7 meV per GPa, though a soft crystal's error per GPa can be many times that, and those tests say nothing of a magnet's slopes."}, "notes": ["The remaining notes are on the crystal's structure and ground state.", "In our tests on oxides of divalent Mn or Ni, the gap in r²SCAN with a U was mostly too narrow, by up to 1.8 eV.", "r²SCAN+U can choose the wrong magnetic order, or give one to a crystal that really has none."], "caution": "The crystal's structure or ground state is in some doubt; see the notes after the results.", "structure": {"cell": {"a": 9.895, "b": 17.45, "c": 9.308}, "sites": [["Mn", "8h", 0, 0.1628, 0.25], ["Al", "8k", 0.25, 0.25, 0.25], ["Al", "8l", 0.1941, 0.9523, 0], ["Si", "4a", 0, 0, 0.25], ["Si", "8l", 0.0815, 0.6884, 0], ["Si", "8l", 0.2314, 0.365, 0], ["O", "8l", 0.0744, 0.3385, 0], ["O", "8l", 0.1864, 0.6192, 0], ["O", "8l", 0.2482, 0.455, 0], ["O", "16m", 0.0862, 0.0594, 0.3491], ["O", "16m", 0.106, 0.2574, 0.3586], ["O", "16m", 0.1973, 0.1736, 0.1417]], "relaxed_in": "r²SCAN+U (U = 1.7 eV on Mn)", "starting_structure": "a measured one from the Crystallography Open Database"}, "values": {"gap_slope_with_pressure_meV_per_GPa": -27.2, "gap_slope_with_log_volume_eV": 3.62, "least_direct_gap_slope_with_log_volume_eV": 3.85, "log_moment_slope_with_log_volume": 0.01, "hydrostatic_bulk_modulus_GPa": 133}, "ground_state": {"method": "r²SCAN+U", "program": "dft", "energy_above_hull_meV_per_atom": 11, "band_gap_eV": 4.28, "magnetic_order": "antiferromagnetic", "kind_of_order_is_decided_in_this_method": false}, "notes_on_the_results": {"notes": ["With 2% less and more volume (steps of 0.02 in ln V), and the shape and atoms relaxed, in the same magnetic order, the pressure changes by +2.75 and −2.57 GPa, which is a bulk modulus of 133 GPa. Each 1% of volume changes a by 0.25%, b by 0.26% and c by 0.48%.", "The r²SCAN+U gap changes by −78 meV when squeezed and by +67 meV when stretched, so dE/d ln V is 3.62 eV and dE/dP is −27.2 meV per GPa.", "The least direct gap changes by −82 meV when squeezed and by +72 meV when stretched, so its dE/d ln V is 3.85 eV and its dE/dP is −28.9 meV per GPa.", "The integral of the spin density's size, which is 0.35 μB per atom, changes by −0.02% when squeezed and by +0.02% when stretched, so d ln m/d ln V is 0.01.", "The remaining notes are on the crystal's structure and ground state.", "Its volume ends 5% larger than in the measured structure from which it began, which is beyond the usual error.", "The magnetic order is undecided, since the lowest states are too close to rank with confidence.", "The gap depends on the order: in r²SCAN+U and on the same k-points, another state, with a net moment of 5.0 μB per formula unit, has a gap that is 0.11 eV narrower."]}, "run_times": {"this_property": ["r²SCAN+U relaxation in a fixed cell, 6 runs (58 atoms, 60 k-points, spin-polarised): from 1.9 min (2 steps) to 3.7 min (5 steps) on 16 vCPUs (AMD EPYC), summing to 17 min.", "r²SCAN+U single point with band energies, 3 runs (58 atoms, 60 k-points, spin-polarised): from 1.9 min (bands at 34 k-points) to 2.2 min (bands at 43 k-points) on 16 vCPUs (AMD EPYC), summing to 6.1 min.", "Together these used 6.2 vCPU-hours."]}}